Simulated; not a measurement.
{"formula": "TlCl", "space_group": "Cmcm", "property": "effective masses", "method": {"name": "r²SCAN+rVV10 without spin–orbit coupling or phonons, as the bare bands' conductivity masses, averaged over each edge's carriers at 300 K", "program": "The DFT code and BoltzTraP2 26.3.1", "known_error": "Without spin–orbit coupling, masses in compounds of Tl, Pb, Bi, Po or At can be far off, and in our tests on two lead chalcogenides were about four times the measured ones or more."}, "notes": ["The layers lie in the ac plane.", "A carrier's mass is the harmonic mean over directions.", "The distance to the next band is the least at one k-point, among the states within 0.1 eV of the edge.", "Spin–orbit coupling on its heavy atoms can change the masses markedly.", "Coordinates of k are in the reciprocal axes of the conventional cell.", "The remaining notes are on the crystal's structure and ground state.", "A real form can lie above another if it is made at high pressure or temperature. DFT can also misrank two forms, as r²SCAN puts rutile above anatase, and hcp Co above bcc.", "Without spin–orbit coupling, the gap in r²SCAN+rVV10 of a halide of Tl or Pb is typically about 10% too narrow.", "With spin–orbit coupling a gap in r²SCAN+rVV10 is usually too narrow, so it needn't be nearer the real one than the gap without."], "structure": {"cell": {"a": 4.131, "b": 11.875, "c": 4.788}, "sites": [["Tl", "4c", 0, 0.1107, 0.25], ["Cl", "4c", 0, 0.3606, 0.25]], "relaxed_in": "r²SCAN+rVV10", "starting_structure": "a calculated one from the Materials Project"}, "values": {"electron_mass_mₑ": 0.35, "electron_masses_by_direction_mₑ": {"along a": 0.31, "along c": 0.36, "along b": 0.38}, "electron_mass_within_layers_mₑ": 0.33, "electron_density_of_states_mass_mₑ": 0.56, "effective_density_of_conduction_states_at_300_K_per_cm3": 1.1e+19, "conduction_bottom_at": "near k = (0.45, 0, 0)", "distance_to_the_next_conduction_band_eV": 0.58, "hole_mass_mₑ": 0.55, "hole_masses_by_direction_mₑ": {"along c": 0.37, "along a": 0.69, "along b": 0.81}, "hole_mass_within_layers_mₑ": 0.48, "hole_density_of_states_mass_mₑ": 0.89, "effective_density_of_valence_states_at_300_K_per_cm3": 2.1e+19, "valence_top_at": "near k = (0, 1, 0.41)", "distance_to_the_next_valence_band_eV": 0.11}, "measured": ["Measured on TlCl (Pm-3m): electron mass 0.56 m_e (polaron mass, low temperature, cyclotron resonance).", "Measured on TlCl (CsCl structure, Pm-3m): electron mass 0.56 m_e (polaron mass, R point).", "Measured on TlCl (phase not stated): electron mass 0.551 m_e (polaron mass, at 5 K or lower, cyclotron resonance).", "Measured on TlCl (Pm-3m): electron mass 0.56 m_e (polaron mass, cyclotron resonance).", "Measured on TlCl (Pm-3m): hole mass 0.58 m_e (along [100], polaron mass, X point, parallel to 100, cyclotron resonance).", "Measured on TlCl (phase not stated): hole mass 0.98 m_e (transverse, polaron mass, 100 ellipsoid, at 5 K or lower, cyclotron resonance).", "Measured on TlCl (phase not stated): hole mass 0.58 m_e (longitudinal, polaron mass, 100 ellipsoid, at 5 K or lower, cyclotron resonance).", "Measured on TlCl (Pm-3m): hole mass 0.98 m_e (along perpendicular to [100], polaron mass, X point, perpendicular to 100, cyclotron resonance).", "Measured on TlCl (CsCl structure, Pm-3m): hole mass 0.98 m_e (along perpendicular, polaron mass, X point)."], "ground_state": {"method": "r²SCAN+rVV10", "program": "dft", "energy_above_hull_meV_per_atom": 14, "magnetic_order": "none"}, "notes_on_the_results": {"notes": ["The remaining notes are on the crystal's structure and ground state.", "The crystal lies 14 meV per atom above another structure of this formula, a measured one (COD 9008794) in space group Pm-3m."]}, "run_times": {"this_property": ["r²SCAN+rVV10 single point with band energies, 5 runs (4 atoms, 72 k-points): from 8 s (bands at 92 k-points) to 14 s (bands at 320 k-points) on 4 vCPUs (AMD EPYC), summing to 57 s.", "BoltzTraP2, band interpolation and Boltzmann transport (4 atoms, 4 bands, 504 irreducible k-points): 8 s on 4 vCPUs (AMD EPYC).", "Together these used 4.3 vCPU-minutes."]}}